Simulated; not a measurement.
{"material": "amorphous Ge₂₈Se₅₅Te₁₇", "family": "selector and phase-change alloys", "design": {"base": "Se", "second": "Te", "second_percent": 17, "third": "Ge", "third_percent": 28, "fourth": null, "fourth_percent": 0}, "nominal_atomic_percent": {"Ge": 28.0, "Se": 55.0, "Te": 17.0}, "method": "One cell of this glass, which learned potentials quenched from the melt and DFT then relaxed. One cell's values scatter about the glass's. The melts were cooled under a load, which was chosen to bring six trial glasses near their measured densities. So fast a quench leaves more disorder than a real glass has, and the composition may really crystallise or unmix. VASP then calculated the cells in r²SCAN+rVV10 at one k-point, without spin. A learned potential proposes how the ions follow a strain or a field, and directions in which it slides are pinned. That can leave one cell's modulus a fifth too high. The moduli are Voigt's averages, an upper bound. Neighbours are counted within 0.4 Å of the sum of their covalent radii but not across four-membered rings, and their means are over the atoms. The mean bond length averages each kind of bond's median. The formation energy is from the elements' crystals and molecules, with no correction. The electrons' responses are plain r²SCAN's. The spectrum is of independent electrons on a finer mesh, with the empty bands raised by HSE06's shift. Tauc's line is fitted where α is 100,000 to 400,000 per cm. The index is at 1550 nm, from that spectrum alone. The index leaves out the defects' absorption, below the Tauc gap or under 0.25 eV in r²SCAN. A nearly gapless cell's index can be a fifth from the others'.", "check_against_measurements": {"summary": "Against measurements on chalcogenide films and glasses, this method's mean error, and its root-mean-square error in a change, were: density 3% low and 4% (32 cases, and 1 with no value); Young's modulus 14% low and 20% (32 cases); index 7% high and 11% (18 cases); dielectric constant κ 4% high and 24% (8 cases, and 2 with no value); Tauc gap 22% low and 29% (27 cases). Over amorphous materials of all sorts, they were 1% high and 2% for 50 bond lengths, and 1% high and 13% for 53 coordination numbers. Between like materials the Tauc gap did no better than predicting no change. There were too few cases to judge dielectric constant κ. No formation energy or thermal conductivity was compared.", "properties": {"density": {"bar": "met", "least_change_taken_as_resolved": "10%"}, "Young's modulus": {"bar": "missed, with an error in a change of 20%, against a bar of 13% and 44% for predicting no change", "least_change_taken_as_resolved": "22%"}, "refractive index": {"bar": "missed, with an error in a change of 11%, against a bar of 3.5% and 22% for predicting no change", "least_change_taken_as_resolved": "13%"}, "mean bond length": {"bar": "missed, with an error in a change of 2.7% among films, against a bar of 2% and 22% for predicting no change", "least_change_taken_as_resolved": "4%"}, "mean coordination number": {"bar": "missed, with an error in a change of 13% (15% among films), against a bar of 10% and 69% for predicting no change", "least_change_taken_as_resolved": "17%"}}, "failed": {"Tauc gap, between like materials": "an error in a change of 29%, against a bar of 9% and 24% for predicting no change"}}, "atoms_in_the_cell": {"Ge": 28, "Se": 55, "Te": 17}, "density_g_per_cm3": 4.378, "youngs_modulus_gpa": 15.16, "mean_coordination": 2.58, "mean_bond_length_angstrom": 2.438, "formation_energy_ev_per_atom": -0.131, "static_dielectric_constant": 10.361, "refractive_index": 2.751, "tauc_gap_ev": 1.098, "bulk_modulus_gpa": 11.847, "shear_modulus_gpa": 5.891, "electronic_dielectric_constant": 7.23, "hse06_gap_between_levels_at_gamma_ev": 0.804, "failures": [], "structure_from_the_learned_potential": {"cubic_cell_side_angstrom": 14.821, "positions_angstrom": {"Ge": [[2.612, 6.687, 0.451], [7.619, 12.45, 5.009], [7.166, 3.85, 12.255], [8.527, 5.95, 5.221], [9.485, 6.412, 11.447], [7.899, 4.694, 8.515], [11.898, 12.418, 14.461], [4.41, 13.604, 5.913], [6.962, 13.634, 1.483], [1.072, 1.683, 10.861], [11.627, 6.321, 2.936], [13.004, 1.438, 8.724], [6.684, 12.143, 8.417], [4.92, 1.12, 3.299], [12.901, 13.798, 2.491], [12.878, 9.002, 4.003], [14.113, 11.568, 5.163], [11.384, 9.537, 11.978], [1.913, 5.021, 9.704], [12.911, 0.155, 12.105], [5.401, 8.005, 0.577], [7.83, 9.022, 6.067], [12.235, 9.916, 9.685], [4.891, 4.801, 9.465], [14.622, 8.046, 9.618], [11.014, 13.344, 9.517], [7.156, 2.349, 0.517], [0.189, 5.61, 1.892]], "Se": [[4.435, 6.414, 2.009], [11.778, 1.118, 2.197], [6.58, 3.049, 9.979], [6.959, 11.675, 0.135], [4.505, 13.129, 8.235], [9.632, 5.095, 3.268], [10.551, 11.18, 8.587], [11.675, 14.636, 7.622], [6.679, 9.757, 8.017], [4.667, 14.102, 1.845], [3.45, 1.288, 10.966], [9.242, 2.843, 12.815], [7.254, 6.189, 12.291], [0.211, 3.945, 10.889], [1.221, 6.757, 8.234], [11.335, 12.112, 1.903], [9.604, 7.491, 6.67], [10.276, 11.113, 13.356], [11.521, 14.749, 14.005], [0.683, 7.848, 1.223], [12.97, 6.735, 4.85], [6.317, 6.437, 8.529], [1.597, 4.521, 0.301], [12.92, 12.949, 10.895], [8.173, 13.457, 7.087], [5.644, 0.777, 5.512], [12.786, 4.936, 1.381], [8.386, 13.955, 3.334], [10.992, 1.49, 4.366], [5.507, 3.322, 13.857], [7.864, 0.196, 14.626], [3.773, 8.174, 13.694], [3.233, 3.726, 8.179], [14.181, 11.819, 14.184], [9.954, 4.955, 9.603], [9.08, 3.726, 0.192], [14.515, 10.378, 9.061], [14.788, 10.214, 3.317], [0.284, 0.646, 12.853], [8.206, 3.823, 6.348], [6.531, 2.79, 2.734], [12.342, 7.566, 9.163], [11.33, 8.574, 2.24], [11.116, 5.683, 13.004], [8.974, 10.555, 4.678], [12.24, 10.295, 5.854], [2.685, 1.872, 3.126], [7.705, 7.895, 0.095], [0.425, 0.621, 8.855], [9.102, 14.334, 10.506], [5.396, 11.742, 4.735], [3.637, 5.715, 11.212], [13.388, 13.805, 4.783], [12.008, 1.947, 10.845], [9.31, 8.713, 11.079]], "Te": [[0.866, 5.306, 4.445], [1.241, 11.907, 6.81], [5.432, 9.809, 11.41], [12.798, 3.715, 7.46], [3.311, 4.137, 4.147], [6.411, 7.353, 4.571], [6.968, 9.739, 1.862], [3.294, 12.573, 13.467], [0.287, 13.452, 1.1], [1.992, 14.058, 5.183], [12.73, 7.703, 13.338], [7.377, 12.377, 10.919], [13.141, 2.855, 4.902], [2.944, 9.9, 10.378], [3.811, 0.517, 13.353], [1.764, 12.316, 11.259], [0.586, 8.159, 12.088]]}}, "structure_relaxed_by_dft": {"cubic_cell_side_angstrom": 14.8, "positions_angstrom": {"Ge": [[3.104, 6.553, 0.557], [7.554, 12.474, 4.968], [6.989, 3.935, 12.136], [8.71, 5.978, 5.202], [9.054, 6.666, 11.543], [7.925, 4.726, 8.54], [11.852, 12.422, 14.446], [4.373, 13.564, 5.963], [6.816, 13.416, 1.39], [1.029, 1.672, 10.903], [11.748, 6.331, 2.883], [12.894, 1.614, 8.809], [6.739, 12.141, 8.404], [4.834, 0.954, 3.242], [12.765, 13.817, 2.542], [12.935, 9.011, 3.978], [14.093, 11.593, 5.169], [11.375, 9.458, 11.992], [1.806, 4.999, 9.654], [12.829, 0.255, 12.15], [6.047, 7.671, 0.489], [7.989, 9.113, 6.047], [12.233, 9.987, 9.732], [4.791, 4.724, 9.29], [14.57, 7.989, 9.652], [10.973, 13.459, 9.509], [6.982, 2.14, 0.355], [0.452, 5.639, 1.91]], "Se": [[5.086, 5.921, 1.77], [11.625, 1.156, 2.273], [6.531, 3.029, 9.815], [6.791, 11.419, 0.152], [4.541, 13.103, 8.276], [9.824, 4.998, 3.311], [10.611, 11.291, 8.552], [11.582, 0.031, 7.64], [6.801, 9.748, 8.003], [4.532, 13.865, 1.867], [3.367, 1.103, 10.91], [9.055, 2.89, 12.667], [6.743, 6.276, 11.953], [0.209, 3.958, 11.003], [1.119, 6.725, 8.173], [11.24, 12.115, 1.909], [9.771, 7.574, 6.596], [10.268, 11.087, 13.325], [11.425, 14.765, 14.036], [1.351, 7.827, 1.546], [13.118, 6.734, 4.78], [6.202, 6.321, 8.25], [1.802, 4.551, 0.259], [12.885, 13.059, 10.881], [8.156, 13.5, 7.044], [5.576, 0.763, 5.479], [13.0, 5.108, 1.256], [8.249, 13.926, 3.215], [10.825, 1.491, 4.441], [5.368, 3.255, 13.707], [7.59, 14.775, 14.42], [4.193, 8.069, 13.811], [3.062, 3.639, 8.11], [14.143, 11.884, 14.212], [9.857, 5.175, 9.806], [8.926, 3.466, 0.136], [14.539, 10.334, 9.082], [14.743, 10.352, 3.235], [0.205, 0.754, 12.938], [8.528, 3.872, 6.413], [6.508, 2.533, 2.62], [12.278, 7.647, 9.116], [11.309, 8.586, 2.283], [9.957, 6.346, 13.718], [9.058, 10.683, 4.665], [12.33, 10.193, 5.911], [2.668, 1.847, 2.972], [8.445, 7.844, 0.168], [0.297, 0.707, 8.877], [9.045, 14.438, 10.406], [5.341, 11.692, 4.789], [3.622, 5.73, 11.05], [13.24, 13.785, 4.845], [11.897, 2.07, 10.939], [9.239, 8.911, 10.935]], "Te": [[0.972, 5.108, 4.463], [1.146, 12.003, 6.906], [5.581, 9.948, 11.388], [12.652, 3.864, 7.52], [3.43, 4.102, 3.913], [6.584, 7.421, 4.577], [6.836, 9.628, 2.06], [3.208, 12.415, 13.505], [0.191, 13.541, 1.165], [1.964, 14.096, 5.25], [12.702, 7.476, 13.107], [7.322, 12.405, 10.912], [12.995, 2.83, 5.04], [3.196, 9.85, 10.155], [3.79, 0.386, 13.284], [1.643, 11.917, 11.389], [0.49, 8.001, 12.133]]}}, "run_times": ["melt and quench on a learned NEP in LAMMPS, and an anneal on PET-MAD-S 1.6, 6 runs (100 atoms): 861 to 904 s each on 4 vCPUs (AMD EPYC).", "r²SCAN+rVV10 relaxation in VASP, 6 runs (100 atoms): 657 to 1,911 s each on 16 vCPUs (AMD EPYC).", "r²SCAN response to a field in VASP, 4 runs (100 atoms): 1,183 to 3,180 s each on 16 vCPUs (AMD EPYC, Intel Xeon).", "r²SCAN+rVV10 force constants in VASP, 4 runs (100 atoms): 715 to 1,008 s each on 16 vCPUs (AMD EPYC, Intel Xeon).", "r²SCAN+rVV10 elastic constants in VASP, 6 runs (100 atoms): 695 to 1,148 s each on 16 vCPUs (AMD EPYC, Intel Xeon).", "HSE06 levels in VASP, 4 runs (100 atoms): 151 to 317 s each on 16 vCPUs (AMD EPYC, Intel Xeon).", "r²SCAN optical spectrum in VASP, 4 runs (100 atoms): 425 to 828 s each on 16 vCPUs (AMD EPYC, Intel Xeon)."]}